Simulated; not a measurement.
{"formula": "Nb5VRu4", "space_group": "C2/m", "property": "altermagnetism and spin splitting", "method": {"name": "r²SCAN", "program": "dft", "known_error": "Its classing of a given order agreed with a second analysis for all 137 antiferromagnets in our tests, so it is as sure as the calculated order and structure."}, "notes": ["In the calculated order, spins are opposed in all of the V–V pairs at 4.46 Å and in none at 5.47 Å. The real crystal's pattern can be another.", "The remaining notes are on the crystal's structure and ground state.", "r²SCAN can give a metal moments that are too large, or that the real one lacks, and can choose the wrong order."], "structure": {"cell": {"a": 13.417, "b": 4.457, "c": 5.467, "beta": 105.9}, "sites": [["Nb", "2a", 0, 0, 0], ["Nb", "4i", 0.1967, 0, 0.2989], ["Nb", "4i", 0.403, 0, 0.1121], ["V", "2c", 0, 0, 0.5], ["Ru", "4i", 0.2025, 0, 0.7999], ["Ru", "4i", 0.3979, 0, 0.5923]], "relaxed_in": "r²SCAN", "starting_structure": "a calculated one from the Alexandria database"}, "values": {"is_altermagnet": false, "largest_spin_moment_within_a_sphere_μB": 1.29}, "ground_state": {"method": "r²SCAN", "program": "dft", "energy_above_hull_meV_per_atom": 41, "magnetic_order": "antiferromagnetic"}, "notes_on_the_results": {"notes": ["It isn't an altermagnet, since a translation takes one spin's atoms to the other's, which makes the two spins' bands the same at every k-point. None of the orders that were searched is one."]}}